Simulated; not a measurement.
{"series": "Sc(acac)2* (acac is acetylacetonate, C5H7O2), on the clean faces of conductors", "what_changes": "the face", "about": "These values are gathered from the members' own records, and the series may have further members that aren't given here. A pair of members is compared in the methods that have both. The methods disagree on it if two put it in opposite orders, each by more than any stated margin, and it's otherwise too close to tell if one is within that margin. Signs are counted likewise. A percentage is null where the mean size is within the margin. Agreement between methods doesn't show that they're right.", "quantities": [{"quantity": "the energy of Sc(solid) + 10 CH4(g) + 4 H2O(g) → Sc(acac)2* + 17 H2(g), in eV", "methods_and_checks": ["Plane-wave PAW DFT. rev-vdW-DF2 made the structures and vibrations, from starts that learned potentials proposed, and r²SCAN+rVV10, optB88-vdW and RPBE are single points on those structures. optB88-vdW is close kin to rev-vdW-DF2, so their agreement shows little, and RPBE has no dispersion, so it binds large fragments too weakly. A star marks what is adsorbed. Each fragment is alone in its cell on a clean face, where a film that grows is crowded and rough. Energies are electronic, with no zero-point energy unless they say so. Against 9 binding energies of H, O and small molecules on Ru, Rh and Ir, derived from measurements, the mean absolute error was 0.33 eV (29% of the mean size) in rev-vdW-DF2, 0.49 (43%) in r²SCAN+rVV10, 0.33 (29%) in optB88-vdW and 0.29 (25%) in RPBE. In rev-vdW-DF2, all of them were too strong. RPBE's error is mostly that of NH₃ and two alkanes, which it binds too weakly or not at all. In rev-vdW-DF2, 7 differences between them of over 0.2 eV (0.61 on average) were 25% off, and 100% had the right sign. So rev-vdW-DF2 missed our pass mark (0.2 eV and 25%, with differences under 50% off and 85% right in sign). Trends between faces are barely tested. No measured case had a halogen, a precursor or a large ligand, or was on Mo or a compound. In all 26 whole reactions that were checked against tabulated enthalpies (of metal halides, carbonyls and RuO₄), all four methods put the way from the gaseous precursor to the film too far uphill, by a mean 1.6 to 1.9 eV a molecule (47% to 57% of the mean size). Their spread doesn't show this error, and how it's shared among the steps is unknown."], "members": [{"member": "Al₃Sc(111)", "rev-vdW-DF2": 4.28, "r²SCAN+rVV10": 5.33, "optB88-vdW": 3.72, "RPBE": 8.87}, {"member": "ScSi(010)", "rev-vdW-DF2": 1.64, "r²SCAN+rVV10": 2.63, "optB88-vdW": 0.93, "RPBE": 5.83}], "agreement": {"margin": 0.05, "all methods but RPBE": {"on_each_member's_sign": {"agree": 2, "disagree": 0}, "on_each_pair's_order": {"agree": 1, "disagree": 0}}, "all methods": {"on_each_member's_sign": {"agree": 2, "disagree": 0}, "on_each_pair's_order": {"agree": 1, "disagree": 0}}, "r²SCAN+rVV10 against rev-vdW-DF2": {"on_each_member's_sign": {"agree": 2, "disagree": 0}, "on_each_pair's_order": {"agree": 1, "disagree": 0}, "mean_difference": 1.02, "mean_absolute_difference_as_percent_of_the_mean_size": 34.5, "mean_absolute_difference_in_changes_between_members_as_percent_of_their_mean_size": 2.3}, "optB88-vdW against rev-vdW-DF2": {"on_each_member's_sign": {"agree": 2, "disagree": 0}, "on_each_pair's_order": {"agree": 1, "disagree": 0}, "mean_difference": -0.635, "mean_absolute_difference_as_percent_of_the_mean_size": 21.5, "mean_absolute_difference_in_changes_between_members_as_percent_of_their_mean_size": 5.7}, "RPBE against rev-vdW-DF2": {"on_each_member's_sign": {"agree": 2, "disagree": 0}, "on_each_pair's_order": {"agree": 1, "disagree": 0}, "mean_difference": 4.39, "mean_absolute_difference_as_percent_of_the_mean_size": 148.3, "mean_absolute_difference_in_changes_between_members_as_percent_of_their_mean_size": 15.2}}}]}